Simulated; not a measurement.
{"material": "amorphous In₅₈Zn₄₂ oxide", "family": "amorphous oxide semiconductors", "design": {"base": "In", "second": "Zn", "second_percent": 42, "third": null, "third_percent": 0, "fourth": null, "fourth_percent": 0}, "nominal_atomic_percent": {"In": 25.33, "O": 56.33, "Zn": 18.34}, "method": "One cell of this glass, which learned potentials quenched from the melt and DFT then relaxed. One cell's values scatter about the glass's. Springs kept the hot anions from pairing. So fast a quench leaves more disorder than a real glass has, and the composition may really crystallise or unmix. VASP then calculated the cells in r²SCAN+rVV10 at one k-point, without spin. A cell counts as relaxed if no force is over 0.15 eV/Å. A learned potential proposes how the ions follow a strain or a field, and directions in which it slides are pinned. That can leave one cell's modulus a fifth too high. The moduli are Voigt's averages, an upper bound. Neighbours are counted within 1.32 times the cation's usual distance to its three nearest anions, and their means are over the cations. The mean bond length averages each kind of bond's median. The formation energy is from the elements' crystals and molecules, whose runs had their own cutoff and k-meshes, with no correction. The electrons' responses are plain r²SCAN's. The spectrum is of independent electrons on a finer mesh, with the empty bands raised by HSE06's shift. Tauc's line is fitted where α is 30,000 to 200,000 per cm, and no gap is given where it ends well below the cells' lowest transitions. The index is at 633 nm, from ε∞ in a finite field, with that spectrum's dispersion.", "check_against_measurements": {"summary": "Against measurements on dense films and bulk glasses of oxides and oxynitrides, this method's mean error, and its root-mean-square error in a change, were: density 1% low and 5% (45 cases); Young's modulus 18% low and 21% (29 cases); index 1% high and 3% (34 cases); dielectric constant κ 3% low and 37% (76 cases); Tauc gap 13% low and 23% (31 cases, and 1 with no value). Over amorphous materials of all sorts, they were 1% high and 2% for 50 bond lengths, and 1% high and 13% for 53 coordination numbers. No formation energy or thermal conductivity was compared.", "properties": {"density": {"bar": "met", "least_change_taken_as_resolved": "12%"}, "Young's modulus": {"bar": "missed, with an error in a change of 21% (23% among films), against a bar of 11% and 64% for predicting no change", "least_change_taken_as_resolved": "26%"}, "refractive index": {"bar": "missed, with an error in a change of 4.1% among films, against a bar of 3.5% and 19% for predicting no change", "least_change_taken_as_resolved": "7%"}, "dielectric constant κ": {"bar": "missed, with an error in a change of 37% (45% among films), against a bar of 15% and 90% for predicting no change", "least_change_taken_as_resolved": "57%"}, "mean bond length": {"bar": "missed, with an error in a change of 2.7% among films, against a bar of 2% and 22% for predicting no change", "least_change_taken_as_resolved": "4%"}, "mean coordination number": {"bar": "missed, with an error in a change of 13% (15% among films), against a bar of 10% and 69% for predicting no change", "least_change_taken_as_resolved": "17%"}}}, "atoms_in_the_cell": {"In": 26, "O": 58, "Zn": 19}, "density_g_per_cm3": 6.537, "youngs_modulus_gpa": 106.545, "mean_coordination": 5.089, "mean_bond_length_angstrom": 2.102, "formation_energy_ev_per_atom": -1.681, "bulk_modulus_gpa": 106.551, "shear_modulus_gpa": 39.954, "failures": [], "structure_from_the_learned_potential": {"cubic_cell_side_angstrom": 10.976, "positions_angstrom": {"In": [[7.667, 4.627, 1.112], [4.007, 0.332, 7.941], [10.25, 6.832, 1.112], [1.167, 9.888, 10.366], [6.487, 0.744, 5.316], [8.327, 9.312, 4.303], [9.81, 1.801, 10.58], [3.153, 2.019, 5.359], [5.708, 5.963, 9.216], [0.472, 3.384, 6.611], [3.084, 6.102, 5.664], [9.78, 4.86, 9.405], [0.38, 8.724, 4.263], [1.323, 1.726, 2.407], [4.677, 6.486, 2.019], [8.386, 1.352, 2.767], [8.544, 6.097, 6.6], [6.431, 8.741, 7.234], [5.374, 2.336, 2.397], [6.794, 2.943, 8.519], [3.959, 9.334, 4.955], [2.211, 6.822, 10.218], [6.782, 0.217, 10.332], [8.891, 8.138, 9.329], [1.658, 2.047, 9.376], [9.503, 0.25, 7.709]], "O": [[3.334, 2.046, 3.17], [4.994, 9.345, 8.612], [5.264, 4.376, 7.815], [10.036, 9.881, 3.113], [8.375, 9.499, 7.756], [2.76, 0.27, 9.66], [5.061, 1.862, 0.412], [6.787, 6.256, 2.197], [4.481, 0.494, 5.726], [0.665, 7.617, 2.464], [8.268, 1.385, 9.154], [8.466, 0.444, 4.696], [8.349, 4.306, 7.896], [7.574, 8.997, 2.348], [2.791, 2.224, 7.511], [2.929, 9.832, 6.882], [2.844, 5.883, 0.959], [5.422, 7.142, 0.02], [0.78, 2.351, 0.386], [9.852, 1.897, 6.539], [5.236, 10.28, 0.527], [6.384, 9.555, 5.347], [6.331, 4.278, 10.341], [9.131, 3.689, 10.97], [2.714, 8.653, 0.188], [7.262, 5.181, 5.243], [10.699, 10.169, 6.025], [9.394, 5.398, 2.46], [0.422, 5.727, 10.64], [4.461, 7.612, 6.154], [2.175, 9.787, 3.964], [6.788, 2.551, 6.247], [3.93, 4.015, 5.219], [7.155, 7.018, 8.093], [10.379, 8.756, 10.946], [3.287, 6.118, 3.64], [6.22, 0.612, 3.191], [3.668, 6.47, 8.767], [4.7, 4.273, 1.928], [1.305, 4.113, 2.587], [0.13, 3.33, 8.694], [1.339, 7.551, 5.775], [10.954, 0.378, 9.319], [8.944, 7.451, 4.953], [10.054, 4.479, 5.416], [1.406, 8.254, 8.676], [7.335, 3.116, 2.557], [8.564, 0.603, 0.845], [2.872, 3.742, 10.006], [1.969, 0.008, 1.303], [5.721, 1.141, 8.718], [7.643, 9.251, 10.566], [8.573, 6.511, 10.802], [10.331, 2.048, 3.145], [4.428, 8.605, 2.863], [1.165, 2.15, 5.021], [9.945, 6.626, 8.122], [1.835, 5.069, 7.037]], "Zn": [[4.602, 8.806, 10.47], [0.732, 6.705, 7.413], [1.704, 6.088, 2.56], [2.604, 9.253, 2.139], [3.491, 8.201, 7.857], [1.117, 9.376, 6.986], [10.447, 4.069, 3.49], [8.016, 6.124, 3.718], [4.529, 3.695, 0.006], [5.735, 4.259, 5.873], [3.327, 4.199, 8.115], [5.82, 9.849, 2.332], [1.501, 4.231, 0.497], [7.152, 7.734, 0.828], [8.559, 3.319, 6.042], [3.257, 4.097, 3.267], [3.681, 0.525, 0.435], [9.159, 9.72, 1.264], [10.538, 0.889, 4.924]]}}, "structure_relaxed_by_dft": {"cubic_cell_side_angstrom": 10.941, "positions_angstrom": {"In": [[7.636, 4.611, 1.114], [3.978, 0.323, 7.915], [10.205, 6.821, 1.086], [1.163, 9.86, 10.347], [6.463, 0.736, 5.321], [8.305, 9.3, 4.309], [9.771, 1.794, 10.557], [3.161, 2.018, 5.33], [5.698, 5.948, 9.168], [0.502, 3.343, 6.585], [3.098, 6.078, 5.654], [9.741, 4.848, 9.371], [0.332, 8.65, 4.268], [1.314, 1.709, 2.43], [4.657, 6.469, 2.006], [8.362, 1.34, 2.782], [8.571, 6.073, 6.545], [6.374, 8.684, 7.197], [5.373, 2.324, 2.392], [6.771, 2.938, 8.491], [3.919, 9.299, 4.935], [2.205, 6.782, 10.19], [6.737, 0.235, 10.313], [8.847, 8.122, 9.277], [1.645, 2.04, 9.364], [9.459, 0.242, 7.684]], "O": [[3.347, 2.027, 3.143], [4.957, 9.312, 8.585], [5.249, 4.361, 7.779], [10.018, 9.921, 3.127], [8.32, 9.471, 7.705], [2.755, 0.269, 9.643], [5.096, 1.848, 0.394], [6.759, 6.253, 2.172], [4.463, 0.479, 5.702], [0.644, 7.611, 2.441], [8.239, 1.388, 9.122], [8.438, 0.454, 4.726], [8.325, 4.296, 7.858], [7.581, 8.953, 2.351], [2.741, 2.213, 7.473], [2.895, 9.808, 6.857], [2.826, 5.853, 0.97], [5.385, 7.106, 0.004], [0.773, 2.337, 0.403], [9.873, 1.869, 6.517], [5.213, 10.241, 0.552], [6.365, 9.511, 5.315], [6.324, 4.267, 10.3], [9.099, 3.679, 10.938], [2.693, 8.609, 0.196], [7.192, 5.311, 5.213], [10.629, 10.098, 6.008], [9.37, 5.395, 2.438], [0.416, 5.704, 10.607], [4.458, 7.6, 6.157], [2.129, 9.736, 3.963], [6.779, 2.565, 6.205], [3.934, 4.005, 5.198], [7.154, 6.99, 8.061], [10.335, 8.738, 10.904], [3.282, 6.108, 3.632], [6.219, 0.602, 3.188], [3.638, 6.416, 8.723], [4.705, 4.259, 1.915], [1.303, 4.103, 2.608], [0.13, 3.328, 8.668], [1.357, 7.502, 5.757], [10.914, 0.374, 9.295], [9.048, 7.458, 4.902], [10.016, 4.471, 5.419], [1.402, 8.225, 8.658], [7.323, 3.115, 2.574], [8.512, 0.609, 0.847], [2.865, 3.722, 9.982], [1.954, 0.009, 1.309], [5.704, 1.128, 8.654], [7.594, 9.232, 10.507], [8.536, 6.488, 10.741], [10.285, 2.058, 3.132], [4.41, 8.564, 2.87], [1.177, 2.113, 4.958], [9.924, 6.619, 8.091], [1.831, 5.031, 6.998]], "Zn": [[4.576, 8.785, 10.444], [0.749, 6.662, 7.398], [1.681, 6.081, 2.574], [2.574, 9.208, 2.137], [3.444, 8.176, 7.847], [1.089, 9.334, 6.973], [10.396, 4.063, 3.478], [8.0, 6.162, 3.677], [4.524, 3.688, 0.001], [5.745, 4.278, 5.839], [3.317, 4.19, 8.096], [5.812, 9.796, 2.345], [1.487, 4.211, 0.519], [7.121, 7.723, 0.801], [8.566, 3.26, 6.042], [3.255, 4.089, 3.25], [3.674, 0.534, 0.455], [9.141, 9.705, 1.27], [10.524, 0.84, 4.884]]}}, "run_times": ["melt and quench on the learned potential PET-MAD-S 1.6 (with VASP's single points, to correct its pressure), 5 runs (103 atoms): 2,804 to 4,118 s each on 16 vCPUs (AMD EPYC).", "r²SCAN+rVV10 relaxation in VASP, 6 runs (101 to 103 atoms): 1,009 to 6,127 s each on 16 vCPUs (AMD EPYC).", "r²SCAN response to a field in VASP, 4 runs (101 to 103 atoms): 3,116 to 4,192 s each on 16 vCPUs (AMD EPYC).", "r²SCAN+rVV10 force constants in VASP, 4 runs (101 to 103 atoms): 1,485 to 2,801 s each on 16 vCPUs (AMD EPYC).", "r²SCAN+rVV10 elastic constants in VASP, 6 runs (101 to 103 atoms): 2,424 to 3,614 s each on 16 vCPUs (AMD EPYC, Intel Xeon).", "HSE06 levels in VASP, 4 runs (101 to 103 atoms): 291 to 460 s each on 16 vCPUs (AMD EPYC).", "r²SCAN optical spectrum in VASP, 4 runs (101 to 103 atoms): 1,476 to 2,538 s each on 16 vCPUs (AMD EPYC).", "melt and quench on the learned potential PET-MAD-S 1.6 (101 atoms): 3,368 s on 16 vCPUs (AMD EPYC)."]}